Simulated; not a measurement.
{"formula": "Ti3AuIn2", "space_group": "P4/mmm", "property": "Bader charges", "method": {"name": "r²SCAN, with Bader's analysis of the density", "program": "our DFT code", "known_error": "In our tests on over 100 crystals, our DFT code's and VASP's mean charges of an element differed by 0.01 e in the median, and by about 0.3 e at most, in perchlorates, where our DFT code's match a calculation with all the electrons."}, "notes": ["Sites are numbered by element in the order of the structure's list, and are given only where an element's atoms differ by 0.05 e or more.", "A Bader charge is not an oxidation state: in a salt it's usually smaller, and in an alloy it also counts how the atoms share the space.", "Our own script averages the atoms' charges, and gives any maximum of the density on a bond between two like atoms of a non-metal or metalloid to those atoms.", "Electrons between the atoms, as in an electride, count as an atom's unless the density has a maximum there.", "The values leave out spin–orbit coupling.", "The remaining notes are on the crystal's structure and ground state.", "r²SCAN can give a metal moments that are too large, or that the real one lacks, and can choose the wrong order."], "values": {"mean_charges_e": {"Ti": 1.07, "Au": -1.44, "In": -0.89}, "charges_of_unlike_sites_e": {"Ti1": 0.91, "Ti2": 1.16}, "mean_basin_volumes_Å3": {"Ti": 12.8, "Au": 23.4, "In": 24.7}}, "structure": {"cell": {"a": 2.972, "c": 12.595}, "sites": [["Ti", "1a", 0, 0, 0], ["Ti", "2g", 0, 0, 0.3484], ["Au", "1d", 0.5, 0.5, 0.5], ["In", "2h", 0.5, 0.5, 0.1737]], "relaxed_in": "r²SCAN", "starting_structure": "a calculated one from the Alexandria database"}, "ground_state": {"method": "r²SCAN", "program": "our DFT code", "energy_above_hull_meV_per_atom": 23, "magnetic_order": "ferrimagnetic"}, "run_times": {"this_property": ["Our DFT code, r²SCAN single point with Bader charges (6 atoms, 784 k-points, spin-polarised): 8.4 min on 4 vCPUs (AMD EPYC)."]}}